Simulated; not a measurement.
{"formula": "BiO2", "space_group": "I4_1/amd", "property": "relaxed structure and formation energy", "method": {"name": "r²SCAN", "program": "dft", "known_error": "On oxides and halides in our tests, it missed measured formation enthalpies by 0.07 eV per atom and volumes by 1% on average. Its competing phases and elements may have used any of our builds. Put on one zero, their energies agreed within 0.13 meV per atom in nine of ten, but about one magnetic run in fifty ended in another state."}, "notes": ["A learned potential took the relaxation's first steps, and DFT finished it. No distortion of lower symmetry was looked for, except any that an order of spins or orbitals brings, so the crystal may be unstable against one.", "The values with spin–orbit coupling rest on a further run, with no atom moved. All the others leave it out. In our tests on four compounds of Pb, formation energies lay 0.12 eV per atom below measured enthalpies on average without the coupling, and 0.03 below with it.", "The hull is built from a list of measured and predicted phases of these elements, in the same method. Most of those were relaxed by a learned potential and then loosely by DFT, which in a few left the potential's cell as it was.", "Without spin–orbit coupling, which lowers free atoms of Tl, Pb, Bi and Po, the cohesive energy is too high.", "The states at the Fermi level are averaged over about 0.1 eV.", "The formation energy is relative to rhombohedral Bi and O₂ molecules."], "caution": "Some of these results are doubtful; see the notes after them.", "structure": {"origin_choice": 2, "cell": {"a": 4.241, "c": 11.665}, "sites": [["Bi", "4a", 0, 0.75, 0.125], ["O", "8e", 0, 0.25, 0.0699]], "relaxed_in": "r²SCAN", "before_relaxation": {"source": "a calculated one from the Alexandria database", "space_group": "I4_1/amd", "origin_choice": 2, "cell": {"a": 4.298, "c": 11.796}, "sites": [["Bi", "4a", 0, 0.75, 0.125], ["O", "8e", 0, 0.25, 0.0695]]}}, "values": {"formation_energy_eV_per_atom": -0.976, "energy_above_hull_meV_per_atom": 124, "cohesive_energy_eV_per_atom": 3.63, "band_gap_eV": 0.0, "states_at_fermi_level_per_eV_per_atom": 0.23, "unenhanced_sommerfeld_coefficient_mJ_per_K2_per_mol_of_atoms": 0.53, "density_g_per_cm3": 7.63, "volume_Å3_per_atom": 17.49, "magnetic_order": "none", "formation_energy_with_spin_orbit_eV_per_atom": -0.813, "band_gap_with_spin_orbit_eV": 0.0, "states_at_fermi_level_with_spin_orbit_per_eV_per_atom": 0.22, "dimensions_of_bonding": 3, "is_polar": false, "nearest_neighbours_Å": {"Bi–O": 2.22}, "neighbours": {"Bi": "6 O (4 at 2.22 and 2 at 2.27 Å)", "O": "3 Bi (2 at 2.22 and 1 at 2.27 Å)"}, "shortest_distances_of_other_pairs_Å": {"Bi–Bi": 3.61}, "lowest_mixture_of_other_formulas": [{"formula": "Bi4O7", "space_group": "P-1", "share_of_atoms": 0.917, "formation_energy_eV_per_atom": -1.197, "structure_is_from": "the Materials Project"}, {"formula": "O2", "space_group": "C2/m", "share_of_atoms": 0.083, "formation_energy_eV_per_atom": -0.028, "structure_is_from": "the Materials Project"}], "energy_above_that_mixture_meV_per_atom": 123}, "measured": ["Measured on BiO2 (C2/c): optical gap 2.0 eV (at an unstated temperature).", "Measured on Bi2O4 (monoclinic, C2/c): optical gap 2.0 eV (powder, UV-Vis diffuse reflectance).", "Measured on BiO2 (P21/m): volume 23.80 Å³/atom (298 K, diffraction)."], "notes_on_the_results": {"notes": ["Through its 6 O, Bi shares edges with 4 Bi, and corners with 4 Bi (Bi–O–Bi 146°).", "The crystal lies 124 meV per atom above another structure of this formula, a measured one (COD 9009765) in space group C2/c. That structure has a formation energy of −1.100 eV per atom and 14.2 Å³ per atom, and is listed with 12 atoms in its primitive cell. On its own mesh of k-points, that structure's gap is 1.7 eV in r²SCAN.", "No moments survive from a start with parallel spins.", "Its electrons could fill whole bands, but these overlap the next by at least 1.94 eV.", "By the formula's charges, its Bi has a partly filled s shell, so in the real crystal those ions may split into two valences and open a gap. In our tests BaBiO₃, SrBiO₃ and BiO₂ were metals with one Bi site, but had gaps in lower forms with two."]}, "run_times": {"relaxation_and_ground_state": ["The learned potential PET-MAD, first guess at the structure, which DFT may not use (6 atoms): 10 s on 4 vCPUs (Intel Xeon).", "r²SCAN single point, 4 runs (6 atoms): from 5 s (200 k-points, light settings) to 7 s (864 k-points) on 4 vCPUs (AMD EPYC), summing to 25 s.", "r²SCAN relaxation (6 atoms, 400 k-points, 5 steps): 10 s on 4 vCPUs (AMD EPYC).", "r²SCAN relaxation (6 atoms, 864 k-points, 4 steps): 6 s on 16 vCPUs (AMD EPYC).", "r²SCAN single point with band energies (6 atoms, 512 k-points, bands at 184 k-points): 11 s on 4 vCPUs (AMD EPYC).", "r²SCAN single point with density of states (6 atoms, 243 k-points, 1,944-point k-mesh for the density of states): 9 s on 4 vCPUs (AMD EPYC).", "r²SCAN+SOC single point with density of states (6 atoms, 243 k-points, 1,944-point k-mesh for the density of states): 11 s on 16 vCPUs (AMD EPYC).", "Together these used 8.9 vCPU-minutes."]}}